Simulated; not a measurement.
{"property": "capture of carriers at a defect's level", "host": "monoclinic HfO₂", "formula": "HfO2", "space_group": "P2_1/c", "defect": "Al on a site of Hf next to a vacancy of O", "symbol": "Al_Hf–v_O", "level": "(+1/0)", "lies_on": "site 2 of O's 2 kinds (3 Hf at a mean 2.08 Å in the crystal)", "series": ["Capture at the levels of Al_Hf–v_O in monoclinic HfO₂", "Capture at the (+1/0) level of Al_Hf in monoclinic HfO₂, alone and with a neighbouring defect", "Capture at the (+1/0) level of v_O in monoclinic HfO₂, alone and with a neighbouring defect"], "method": "Every value is calculated by DFT, and not measured, in our plane-wave PAW DFT code. Each is under its method's name: the screened hybrid HSE06; DD-r²SCAN, which is r²SCAN with a share of 1/ε∞ = 0.22 of unscreened exact exchange; the middle-range hybrid HISS; or plain r²SCAN, whose gap is too narrow. The cell has 144 sites, on r²SCAN's lattice, with one mean-value k-point and smooth cutoffs centred on 510 eV (HSE06 and HISS) and 540 eV (DD-r²SCAN and r²SCAN). Each charge's start came from a search of many sites, shapes and spins in r²SCAN and HSE06, on an earlier build. HSE06 relaxed those starts. To find two states that a downhill path joins, one charge's structure is then given the other charge and relaxed. Each method relaxed both states at those spins, and followed each along the line through the minima, with closed shells kept unpolarised. Lower electronic states were searched for at both minima's structures, and not at the other points. The points take a looser SCF tolerance than the default, which moved a test's energy by under 0.2 meV. Where the carrier leaves its orbital on the defect, the difference of the two curves is extended as a straight line. Levels have Kumagai and Oba's correction (Phys. Rev. B 89, 195205), and count from that method's own band edges. The ions beyond the cell are added, as a second vibration that a point charge displaces, to the relaxation energies, Huang–Rhys factors, light, barriers and cross-sections. Cross-sections follow Alkauskas, Yan and Van de Walle (Phys. Rev. B 90, 075202), on each method's anharmonic curves. All take HSE06's electron–phonon coupling with the bands within 26 meV of the edge, uncorrected for the cell's charge, and a point charge's Sommerfeld factor at HSE06's harmonic mean mass. That analysis is by our own code. There is no spin–orbit coupling, dispersion term, vibrational entropy or narrowing of the gap by vibrations.", "lab_check": {"result": "This kind missed most of the marks that were set before it was compared with measurements. Only its levels passed. The figures are HSE06's, mostly for Si, Ge and GaN, and no gate oxide or silicon nitride was checked.", "levels": "Passed in HSE06 and DD-r²SCAN, and missed in the other two. 55 of 57 were found, and missed by 0.13 eV on average (10% of the gap), and by up to 0.67. DD-r²SCAN's missed by 0.13, HISS's by 0.18 and r²SCAN's by 0.28. Differences within a host missed by 0.14 eV, which is 90% of their mean size, though those over 0.2 eV had the right sign in 93% of pairs. The only three in oxides (Ga₂O₃ and ZnO) were all about 0.4 eV too shallow (34 to 71% of their depth). HSE06's gaps of GaN and AlN are 8% too narrow, and the other hybrids' 5 to 16% too wide. Oxides' gaps may be further off.", "relaxation_energies": "Missed. 20 were too large by 0.17 eV on average (53% of the measured mean), as an offset and not a factor, and the other hybrids' were larger still. In GaN about 0.07 eV of that comes from how the measured ones are defined. Changes within a host were good to 28%, and those over 0.1 eV had the right sign in 96% of pairs. Ten phonon energies were 37% too low, largely as they leave out the ions beyond the cell.", "light": "Missed. All 16 energies were too low, by 0.45 eV on average (17%; DD-r²SCAN's missed by 12% and HISS's by 11%) and by up to 1.3 in ZnO, though changes over 0.2 eV within a host all had the right sign. Ten widths in GaN were within 11% on average, but their order was unreliable.", "cross_sections": "Missed badly. 30 of 44 got a value. The 16 that release under three times their relaxation energy were off by a median factor of 10, and by up to 10⁵. The other 14 were off by a median factor of about 6,000, and by up to 10¹⁰ or more, nearly all too low, as were all 7 at attractive centres.", "barriers": "Missed. The cross-sections' own had a value for only 11, which missed by 0.02 eV on average, or as much as their size. Of the 16 classical barriers on the curves, 8 were under 0.1 eV, and the rest were 0.12 to 2.3 eV. So a high barrier or a small cross-section here doesn't show that the real capture is slow."}, "known_error": "A random sample, of 69 levels of 25 defects, was repeated in HSE06 in a cell about twice as large, at one k-point. In gaps over 2 eV the levels moved by 0.3% of the gap on average, the relaxation energies by 1.5% of their mean and the barriers by 5% of theirs. In narrower gaps those were 1.3%, 7% and 27%, the last mostly in a few cases. Cross-sections typically moved under twofold, but at worst by over 10⁵ (in Ge). By the later, fuller set of those repeats, about one in nine distances between the minima, and one in seven Huang–Rhys factors, moved by 10% or more. Searching 26 crossings in all coordinates changed their barriers by about 20% of their mean, and lowered 5 by over 0.1 eV. In a small cell, VASP's HSE06 repeated 172 sums of the two relaxation energies to 0.3% of their mean in the wider gaps, and to 0.5% in the narrower. In one more it ended in another electronic state, and was 55% higher. A barrier that rests on an extended curve is rough. Searching 61 defects again, with three times the random moves, found a lower state at 7 of their 183 stable charges (4%).", "definitions": "Q is the mass-weighted distance along the straight line from the higher charge's minimum (x = 0) to the lower's (x = 1). A charge's relaxation energy is its energy at the other's structure above its own minimum. Its phonon energy is from the cell's curvature along Q about that minimum, and its Huang–Rhys factor counts the phonons in its relaxation. A barrier on the curves is the least classical energy at which the two states meet, with the carrier at its band's edge. Tunnelling or a crossing off the line can make a real activation energy far lower, and a repulsive centre's field adds to it. Marcus's is (released − λ)²/4λ, for the mean relaxation energy λ, where the two are within twofold. A capture is inverted if it releases more than the final charge's relaxation energy. Light's energies are vertical ones, between the level and that band's edge. They're given where they lie in the gap and both charges keep the carrier on the defect, and don't show that it glows. A width is at half height, for a Gaussian. It takes one vibration along the line for all those in the cell, and so is narrower than they would give wherever soft and stiff ones both take part. A cross-section is for direct capture by many phonons alone, into one final structure, and is the coefficient over √(3kT/m), with the density-of-states mass. It leaves out capture through excited or hydrogen-like states, other vibrations, Auger capture and light, so a real one can be far larger. The carrier is taken to be in its band, though many oxides trap holes by themselves. A host's atom between the sites, with an empty site beside it, has sometimes just swung aside by about 1 Å, with its bonds whole. A small v is a vacancy.", "notes_with_values_in_HSE06_unless_they_name_another_method": ["In this host HSE06 traps a hole with no defect, about 0.11 eV from its band's edge. So a defect binds one only by as much as its level is deeper than that."], "band_gap_eV": {"HSE06": 5.72, "DD-r²SCAN": 6.58, "HISS": 6.58, "r²SCAN": 4.59}, "level_above_valence_band_eV": {"HSE06": 4.29, "DD-r²SCAN": 4.69, "HISS": 4.91, "r²SCAN": 3.48}, "distance_between_the_minima_u½Å": {"HSE06": 3.39, "DD-r²SCAN": 3.39, "HISS": 3.4, "r²SCAN": 3.38}, "longest_move_of_an_atom_Å": {"HSE06": 0.2, "DD-r²SCAN": 0.18, "HISS": 0.18, "r²SCAN": 0.22}, "part_of_each_relaxation_energy_from_ions_beyond_the_cell_eV": 0.28, "states": [{"charge": 1, "net_spin_μB": 0, "structure_in_HSE06": "One Al lies 0.50 Å from a 7-fold site of Hf, with 5 O at 1.83 to 2.05 Å. A 3-fold site of O is empty, 2.49 Å from the Al.", "relaxation_energy_eV": {"HSE06": 1.19, "DD-r²SCAN": 1.22, "HISS": 1.27, "r²SCAN": 1.13}, "phonon_energy_meV": {"HSE06": 26, "DD-r²SCAN": 26, "HISS": 27, "r²SCAN": 25}, "Huang_Rhys_factor": {"HSE06": 38.0, "DD-r²SCAN": 39.0, "HISS": 40.0, "r²SCAN": 37.0}}, {"charge": 0, "net_spin_μB": 1, "structure_in_HSE06": "One Al lies 0.48 Å from a 7-fold site of Hf, with 5 O at 1.84 to 2.05 Å. A 3-fold site of O is empty, 2.46 Å from the Al.", "relaxation_energy_eV": {"HSE06": 1.14, "DD-r²SCAN": 1.18, "HISS": 1.22, "r²SCAN": 1.07}, "phonon_energy_meV": {"HSE06": 26, "DD-r²SCAN": 26, "HISS": 27, "r²SCAN": 25}, "Huang_Rhys_factor": {"HSE06": 37.0, "DD-r²SCAN": 38.0, "HISS": 39.0, "r²SCAN": 35.0}}], "electron_capture": {"reaction": "Al_Hf–v_O(+1) + e⁻ → Al_Hf–v_O(0)", "centre": "attractive", "energy_released_eV": {"HSE06": 1.43, "DD-r²SCAN": 1.89, "HISS": 1.67, "r²SCAN": 1.11}, "barrier_rests_on_an_extended_curve_in": "HSE06", "barrier_on_the_curves_eV": {"HSE06": 0.02, "HISS": 0.05, "r²SCAN": 0.0}, "Marcus's_barrier_eV": {"HSE06": 0.01, "DD-r²SCAN": 0.1, "HISS": 0.04, "r²SCAN": 0.0}, "emitted_light_eV": {"HSE06": 0.29, "DD-r²SCAN": 0.71, "HISS": 0.45}, "its_width_at_0_K_eV": {"DD-r²SCAN": 0.5}, "absorbed_light_that_frees_the_carrier_eV": {"HSE06": 2.62, "DD-r²SCAN": 3.11, "HISS": 2.94, "r²SCAN": 2.24}, "doubts_on_the_cross_section": "A value over 2.7e-14 cm² passes what s-wave scattering allows at 300 K, so it only shows that the capture is very fast.", "direct_multiphonon_cross_section_at_300_K_cm²": {"HSE06": 3.9e-14, "DD-r²SCAN": 2.8e-15, "HISS": 2e-14, "r²SCAN": 6.6e-14}, "its_range_among_the_hybrids_in_decades": 1.1, "in_HSE06": {"coupling_eV_per_u½Å": 0.014, "coupling_taken_at": "Al_Hf–v_O(0)", "Sommerfeld_factor_at_300_K": 10.0, "coefficient_at_300_K_cm³_per_s": 3.6e-07, "cross_section_cm²": {"150 K": 6.9e-14, "450 K": 2.7e-14}, "its_activation_energy_near_300_K_eV": -0.02}}, "hole_capture": {"reaction": "Al_Hf–v_O(0) + h⁺ → Al_Hf–v_O(+1)", "centre": "neutral", "energy_released_eV": {"HSE06": 4.29, "DD-r²SCAN": 4.69, "HISS": 4.91, "r²SCAN": 3.48}, "barrier_on_the_curves_eV": {"DD-r²SCAN": "over 2.5", "HISS": "over 2.5"}, "Marcus's_barrier_eV": {"HSE06": 2.1, "DD-r²SCAN": "over 2.5", "HISS": "over 2.5", "r²SCAN": 1.27}, "emitted_light_eV": {"HSE06": 3.1, "DD-r²SCAN": 3.47, "HISS": 3.64, "r²SCAN": 2.34}, "its_width_at_0_K_eV": {"HSE06": 0.51, "DD-r²SCAN": 0.51, "HISS": 0.52, "r²SCAN": 0.49}, "absorbed_light_that_frees_the_carrier_eV": {"HSE06": 5.43, "DD-r²SCAN": 5.87, "HISS": 6.13, "r²SCAN": 4.55}, "doubts_on_the_cross_section": "In HSE06 the capture releases over three times its relaxation energy, where one vibration gives far too little, and other routes usually take over.", "direct_multiphonon_cross_section_at_300_K_cm²": {"HSE06": "under 1e-24", "DD-r²SCAN": "under 1e-24", "HISS": "under 1e-24", "r²SCAN": "under 1e-24"}, "in_HSE06": {"coupling_eV_per_u½Å": 0.011, "coupling_taken_at": "Al_Hf–v_O(+1)", "Sommerfeld_factor_at_300_K": 1.0}}, "agreement_between_methods": {"the_level_lies": {"in the gap's upper half": "HSE06, DD-r²SCAN, HISS and r²SCAN"}, "the_lower_barrier_on_the_curves_is": {"the electron's": "HSE06, DD-r²SCAN, HISS and r²SCAN"}, "the_electron's_capture_is": {"inverted": "HSE06, DD-r²SCAN, HISS and r²SCAN"}, "the_hole's_capture_is": {"inverted": "HSE06, DD-r²SCAN, HISS and r²SCAN"}, "range_of_λ_among_the_hybrids_as_percent_of_its_mean": 7}, "atoms_in_HSE06": {"orbital_that_takes_the_carrier": "By Löwdin's projections at x = 0.5 and one k-point, which can make like atoms differ, it has 39% on Hf1 (mostly d), 27% on Hf2 (mostly d) and 8% on Al1 (mostly p), and 3% on the half of the atoms that is furthest from the defect.", "bonds_and_near_distances_that_change_most_Å_from_+1_to_0": ["Hf2–Hf1 3.633 → 3.405", "Hf1–Al1 4.483 → 4.303", "Hf2–Al1 4.074 → 3.952", "Hf1–O12 2.118 → 2.215", "Hf4–O7 2.152 → 2.059", "Hf3–O6 2.185 → 2.098", "Hf1–O11 2.019 → 2.100", "Hf2–O13 2.028 → 2.097", "Hf2–O10 2.173 → 2.240"], "shortest_distances_between_a_vacancy's_neighbours_Å": ["Hf–Hf 3.63 → 3.40 (3.31 in the perfect crystal)", "Hf–Al 4.07 → 3.95 (3.41 in the perfect crystal)", "Hf–Al 4.48 → 4.30 (3.91 in the perfect crystal)"], "columns": "atom | place at x = 0, in Å from the defect's middle | move to x = 1, in Å | moments at x = 0 and 1, in μB | Bader charges likewise", "nearest_atoms": ["Al1 | -0.64 -0.94 0.51 | 0.05 0.02 0.01 | 0.00 0.07 | 2.58 2.55", "O1 | -1.61 -2.15 1.47 | 0.01 0.00 -0.02 | 0.00 0.00 | -1.50 -1.50", "O2 | 1.08 -1.63 0.44 | 0.02 -0.03 0.03 | 0.00 0.01 | -1.48 -1.48", "O3 | 0.23 0.15 1.82 | -0.02 -0.07 0.12 | 0.00 0.02 | -1.46 -1.47", "O4 | -1.23 -1.93 -1.05 | 0.02 0.02 -0.01 | 0.00 0.00 | -1.49 -1.49", "O5 | -2.08 0.39 1.10 | 0.03 0.01 -0.01 | 0.00 0.00 | -1.48 -1.49", "Hf1 | 2.56 2.12 -0.20 | -0.14 -0.06 -0.04 | 0.00 0.35 | 2.72 2.42", "Hf2 | -0.16 1.68 -2.57 | 0.04 -0.06 0.10 | 0.00 0.27 | 2.73 2.54", "O6 | -1.46 0.59 -1.47 | -0.18 0.02 -0.08 | 0.00 0.03 | -1.40 -1.41", "O7 | 1.58 2.60 -1.98 | 0.03 0.08 -0.10 | 0.00 0.03 | -1.38 -1.40", "O8 | 1.16 3.40 0.52 | 0.00 0.07 -0.02 | 0.00 0.01 | -1.37 -1.37", "O9 | 1.06 0.12 -3.09 | 0.01 -0.02 -0.02 | 0.00 0.01 | -1.37 -1.37", "Hf3 | -2.28 -0.96 -2.77 | -0.01 0.01 -0.02 | 0.00 0.01 | 2.78 2.77", "O10 | -1.24 0.57 -4.09 | 0.01 -0.02 0.00 | 0.00 0.01 | -1.40 -1.40", "O11 | 3.96 3.18 -1.20 | -0.03 -0.02 -0.01 | 0.00 0.01 | -1.38 -1.40", "O12 | 3.54 3.10 1.40 | -0.03 -0.02 0.00 | 0.00 0.01 | -1.40 -1.41", "Hf4 | 2.77 4.18 -2.85 | 0.02 0.01 -0.01 | 0.00 0.01 | 2.78 2.77"]}, "curves_in_HSE06": {"columns": "x | Q in u½Å | the cell's energy in eV above its own minimum, of Al_Hf–v_O(+1) | of Al_Hf–v_O(0). Brackets mark a point that the curve leaves out, as one charge's electrons are changing their state there or before it, and a dash one that wasn't obtained.", "points": ["-1.65 | -5.58 | 2.603 | –", "-1.22 | -4.12 | 1.404 | –", "-0.80 | -2.71 | 0.604 | –", "-0.39 | -1.32 | 0.142 | (1.535)", "0.00 | 0.00 | 0.000 | 0.856", "0.25 | 0.85 | 0.057 | 0.491", "0.50 | 1.69 | 0.229 | 0.221", "0.75 | 2.54 | 0.512 | 0.056", "1.00 | 3.39 | 0.905 | 0.000", "1.40 | 4.73 | 1.752 | 0.145", "1.80 | 6.11 | 2.909 | 0.605", "2.22 | 7.51 | 4.365 | 1.405", "2.65 | 8.97 | 6.178 | 2.605"]}, "host_crystal": {"primitive_cell_Å": ["5.1136 0.0000 -0.0068", "0.0000 5.1816 0.0000", "-0.8647 0.0000 5.2237"], "supercell_matrix": [[-1, 2, -1], [1, 2, 1], [2, -1, -1]], "nearest_image_Å": 12.4, "means_over_directions_in_r²SCAN": {"optical_permittivity": 4.55, "static_permittivity": 17.6, "mean_longitudinal_optical_phonon_meV": 83}, "masses_of_one_band_and_valley_in_HSE06": {"electron": {"density_of_states": 1.6, "harmonic_mean": 1.3}, "hole": {"density_of_states": 3.1, "harmonic_mean": 2.7}}}, "run_times": ["HSE06 relaxation and search for lower electronic states in our DFT code, 3 runs (143 atoms): 29 to 51 s each on one H100.", "HSE06 in our DFT code: both charges' relaxations, the points of both curves, and the searches for lower electronic states (143 atoms): 232 s on one H100.", "HSE06 relaxation of the perfect supercell, and band edges in the primitive cell, in our DFT code (144 atoms): 19 s on one H200.", "HSE06 electron–phonon couplings with the band edges in our DFT code (143 atoms): 148 s on one H100.", "DD-r²SCAN in our DFT code: both charges' relaxations, the points of both curves, and the searches for lower electronic states (143 atoms): 339 s on one H100.", "DD-r²SCAN relaxation of the perfect supercell, and band edges in the primitive cell, in our DFT code (144 atoms): 17 s on one H200.", "HISS in our DFT code: both charges' relaxations, the points of both curves, and the searches for lower electronic states (143 atoms): 249 s on one H100.", "HISS relaxation of the perfect supercell, and band edges in the primitive cell, in our DFT code (144 atoms): 49 s on one H200.", "r²SCAN in our DFT code: both charges' relaxations, the points of both curves, and the searches for lower electronic states (143 atoms): 1,257 s on 32 vCPUs (AMD EPYC 9755).", "r²SCAN relaxation of the perfect supercell, and band edges in the primitive cell, in our DFT code (144 atoms): 20 s on 32 vCPUs (AMD EPYC)."]}